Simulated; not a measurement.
{"property": "core-level binding energies and their shifts (XPS)", "surface": "β-Si₃N₄(0001) with 6.0 OH and 6.0 NH per nm²", "species": "What this step leaves on the surface.", "step": "First ligand exchange, on β-Si₃N₄(0001) with 6.0 OH and 6.0 NH per nm²: ZnEt₂ binds at O–H and loses Et as C₂H₆", "equation": "O–H* + ZnEt₂ → O–ZnEt* + C₂H₆", "notation": "A star marks what is bound to the surface. Et is ethyl.", "molecules": ["ZnEt₂, diethylzinc (DEZ)", "C₂H₆, ethane"], "structure_from": "r²SCAN+rVV10 in our DFT code relaxed it, after a search with a learned potential. In that functional the step's energy is -1.39 eV, where a negative one is downhill. That doesn't show that the step occurs, and the product may have lower forms.", "series": ["Core levels after a step on several surfaces: ZnEt₂ binds at X–H and loses Et as C₂H₆, changing the surface"], "slab": "The slab was cut from the bulk crystal, with five atomic planes. Its lowest layers are held at the bulk's places, and their cut bonds are capped with H. Its top was annealed with the learned potential PET-MAD-S 1.6, and r²SCAN+rVV10 then chose among several forms. Here its cell has 45 Si, 60 N, 9 O, 40 H, Zn and 2 C in all, on 1.50 nm², which makes 0.67 of the added species per nm². The crystal's own narrow channels run straight through the slab, to its held back. Its lowest empty level lies at its back. The clean face is metastable, as a rearranged form of a slab of 150 atoms lies about 5.2 eV lower in r²SCAN+rVV10.", "definition": "A binding energy is the energy that takes one electron out of that atom's core shell, with the other electrons relaxed and the nuclei held, as in the main line of an X-ray photoelectron spectrum (XPS). It counts from the clean face's vacuum level, with the substrate's own lines held where they are on the clean face, as spectra are aligned in practice. A measured spectrum counts from the sample's Fermi level, and so lies several eV lower, so it's the distances between the lines here, the substrate's included, that compare with one. A shift is this line less the other, so that a positive one is a higher binding energy. Its initial-state part is the change in the depth of the shell's Kohn–Sham level without a hole, and its final-state part is the rest, which is negative where the hole is better screened. Satellites, multiplets and vibrations are left out.", "method": "Plane-wave PAW DFT in VASP 6.6.1, in r²SCAN, HSE06 and PBEsol, all on that one structure, with a cutoff of 450 eV, real-space projectors, Gaussian smearing of 0.05 eV, the Γ point, and the Coulomb kernel cut off across the vacuum. The PAW files are Si_GW, N_GW, O, H, Zn and C. Each energy is the difference of two self-consistent total energies, with and without the hole (ΔSCF). The hole is spherical and has no spin, and the rest of the core is frozen. The runs have no spin. The electron leaves the slab. Our own classical correction turns the thin slab, with a hole in every cell, into a thick solid with one hole. It treats the hole as a charge in a layered dielectric (after Komsa and Pasquarello, Phys. Rev. Lett. 110, 095505, 2013), whose permittivity is the slab's own answer to a field in r²SCAN. With a hole the bands' fillings are held, with few or no empty bands, so VASP's warnings of too few bands and of their order are expected. The energy is minimised until a step gains under 3 meV, or for at most 16 steps (twice, if those still gain over 30), in PBEsol from the ground state's orbitals, and then in each other functional from the last one's. That aims at the state which grows out of the ground state, though where the hole pulls an empty level down, electrons can drift into it. Charges are Bader's, from critic2, and count the hole's own. They're only a rough guide to a shift, since a hole makes its atom's basin swell, and the border between two atoms of one element moves easily. So a species' gain of Bader electrons overstates what the hole draws from the slab, most of all where its atom is bonded to the surface. A bond here is a distance within about 0.4 Å of the sum of two covalent radii.", "scale": "The calculation gives only differences, so each functional is made to match one measured line of each element, which no shift depends on: Zn 2p3/2 at 1021.8 eV from the Fermi level in zinc (as given by the X-Ray Data Booklet), with HSE06 made to match r²SCAN on ZnMe2 gas instead; C 1s at 290.84 eV in CH4 gas (as given by Wang and Chong, 2025); O 1s at 539.9 eV in H2O gas (as given by Ozaki et al., 2016); N 1s at 405.52 eV in NH3 gas (as given by Jana and Herbert, 2023); Si 2p3/2 at 107.1 eV in SiH4 gas (our estimate from the 107.3 eV that Ozaki et al., 2016 give for Si 2p, which we take for the doublet's centre). ", "known_errors": "Our lab check was on OH, water and small molecules on oxides, half of them on TiO₂. r²SCAN missed 14 measured shifts between two lines of one element in one sample by 0.30 eV on average, or 11% of their mean size (HSE06 by 0.31 eV and PBEsol by 0.29 eV), and by 1.1 at most, and had the right sign in 14 of the 14 of 0.2 eV or more. It missed 4 distances between lines of unlike elements by 0.34 eV on average, or 0.16% (HSE06 by 0.26 eV and PBEsol by 0.53 eV), and by 0.5 at most. That met our own marks. It had no case like this one, with such a species on this sort of substrate, so these values' errors may be larger. The scale of Zn is set in a metallic crystal, and carries over to other materials less well. On such scales r²SCAN's binding energies of gases were off from measurements by -0.1 to +0.1 eV for Sn, -1.2 to -0.3 eV for Ti, -1.1 to -0.3 eV for Cr, +0.3 to +0.4 eV for Fe and +0.2 to +0.9 eV for Co (at most 0.3%), and no other element was tested. A distance between such a line and another element's has that error too, and shifts between like compounds should be surer. On the molecules by which we chose the PAW files, r²SCAN's shifts differed on average from those of all-electron PySCF, whose whole core relaxes, by 0.14 eV for Zn (6%; 3 molecules; 0.29 eV in the final-state part alone), 0.05 eV for C (1%; 10 molecules; 0.03 eV in the final-state part alone), 0.03 eV for O (2%; 8 molecules; 0.05 eV in the final-state part alone), 0.04 eV for N (1%; 8 molecules; 0.02 eV in the final-state part alone) and 0.18 eV for Si (7%; 6 molecules; 0.11 eV in the final-state part alone). In tests on a few insulators and semiconductors, a line moved by 0.03 eV on average and 0.16 at most with the holes twice as far apart, at the same coverage (21 holes, in PBEsol); by 0.03 eV on average and 0.10 at most with a thicker slab (9 holes, in PBEsol); by 0.01 eV on average and 0.08 at most with a finer k-mesh (15 holes, in PBEsol); by 0.03 eV on average and 0.13 at most with a cutoff of 600 eV and exact projectors (9 holes, in r²SCAN). Between our thin slabs of one compound, the distance of the substrate's own lines from each other varies by up to about 0.4 eV (0.7 in SrTiO₃). No shift of a surface species from a free molecule was checked against measurements, and such a one also has the error of the face's vacuum level. The lines are for this coverage, and include the field of the species in the other cells. In three PBEsol tests outside metals, a quarter of the coverage moved a line by 0.14 to 0.37 eV, or 14 to 27% of the species' change to the vacuum level. A line also depends on its structure: bonds 0.02 Å shorter moved one molecule's Hf 4f by 0.22 eV.", "substrate": {"about": "Its own lines are of a hole on one atom near the clean slab's middle, which is only 4 Å under its outermost atoms, moved by their initial-state shifts to the mean of that element's atoms there.", "binding_energy_eV": {"Si 2p3/2": {"r²SCAN": 107.09, "HSE06": 107.14, "PBEsol": 106.93}, "N 1s": {"r²SCAN": 402.82, "HSE06": 402.9, "PBEsol": 402.92}}, "standard_deviation_of_those_atoms'_levels_in_r²SCAN_eV": {"Si": 0.03, "N": 0.1}, "electronic_permittivity_in_the_slab's_middle_in_r²SCAN": 4.0, "change_of_the_vacuum_level_from_the_clean_face's_in_r²SCAN_eV": -0.34}, "lines": [{"line": "Zn 2p3/2", "atom": "Zn1", "which_is": "Zn in C2H5Zn, bonded to C, and to O of the surface", "atoms_like_it_with_itself": 1, "bond_lengths_ang": {"C": [1.9], "surface O": [1.79]}, "height_over_the_clean_face's_outermost_heavy_atom_ang": 1.2, "binding_energy_eV": {"r²SCAN": 1028.55, "HSE06": 1028.59, "PBEsol": 1028.43}, "shifts": [{"from": "free ZnEt2's Zn bonded to 2 C", "eV": {"r²SCAN": 0.13, "HSE06": 0.18, "PBEsol": 0.07}, "initial-state_part_in_r²SCAN_eV": 0.98, "final-state_part_in_r²SCAN_eV": -0.85}], "in_r²SCAN": {"bader_charge_without_and_with_the_hole_e": [0.94, 1.5], "species'_gain_of_bader_electrons_with_the_hole": 0.2, "correction_for_the_hole's_images_already_included_eV": 2.31}}, {"line": "C 1s", "atom": "C2", "which_is": "C in C2H5Zn, bonded to 2 H, C and Zn", "atoms_like_it_with_itself": 1, "bond_lengths_ang": {"H": [1.09, 1.09], "C": [1.53], "Zn": [1.9]}, "height_over_the_clean_face's_outermost_heavy_atom_ang": 2.7, "binding_energy_eV": {"r²SCAN": 289.66, "HSE06": 289.64, "PBEsol": 289.8}, "shifts": [{"from": "free ZnEt2's C bonded to 2 H, C and Zn", "eV": {"r²SCAN": 0.2, "HSE06": 0.18, "PBEsol": 0.18}, "initial-state_part_in_r²SCAN_eV": 1.07, "final-state_part_in_r²SCAN_eV": -0.87}], "in_r²SCAN": {"bader_charge_without_and_with_the_hole_e": [-0.27, -1.13], "species'_gain_of_bader_electrons_with_the_hole": 0.16, "correction_for_the_hole's_images_already_included_eV": 2.47}}, {"line": "C 1s", "atom": "C3", "which_is": "C in C2H5Zn, bonded to 3 H and C", "atoms_like_it_with_itself": 1, "bond_lengths_ang": {"H": [1.09, 1.09, 1.09], "C": [1.53]}, "height_over_the_clean_face's_outermost_heavy_atom_ang": 2.8, "binding_energy_eV": {"r²SCAN": 290.04, "HSE06": 290.03, "PBEsol": 290.05}, "shifts": [{"from": "free ZnEt2's C bonded to 3 H and C", "eV": {"r²SCAN": -0.33, "HSE06": -0.34, "PBEsol": -0.36}, "initial-state_part_in_r²SCAN_eV": 0.5, "final-state_part_in_r²SCAN_eV": -0.83}], "in_r²SCAN": {"bader_charge_without_and_with_the_hole_e": [0.07, -1.09], "species'_gain_of_bader_electrons_with_the_hole": 0.1, "correction_for_the_hole's_images_already_included_eV": 2.51}}, {"line": "O 1s", "atom": "O4", "which_is": "surface O bonded to Si, and to Zn of the species", "atoms_like_it_with_itself": 1, "bond_lengths_ang": {"Si": [1.6], "species Zn": [1.79]}, "hydrogen_bonds": ["accepted from N, 2.12 Å from the H"], "height_over_the_clean_face's_outermost_heavy_atom_ang": 0.0, "binding_energy_eV": {"r²SCAN": 536.4, "HSE06": 536.35, "PBEsol": 536.5}, "in_r²SCAN": {"bader_charge_without_and_with_the_hole_e": [-1.48, -0.85], "correction_for_the_hole's_images_already_included_eV": 2.12}}], "agreement_of_the_functionals": {"shifts_whose_sign_they_agree_on": 2, "shifts_whose_sign_they_disagree_on": 0, "other_shifts_within_0.1_eV_of_zero_in_one_or_more": 1, "their_mean_span": "0.05 eV, or 25% of the shifts' mean size"}, "clean_face's_top_atoms'_binding_energies_in_r²SCAN_eV": ["O bonded to H and Si, 0.0 Å deep: 537.84"], "structure": {"about": "In Å, with z along the outward normal. The atoms with lines are numbered, and the rest of the species and the slab's nearest atoms follow.", "cell_ang": [[13.158, 0.0, 0.0], [-6.579, 11.395, 0.0], [0.0, 0.0, 22.0]], "atoms": ["Zn1 0.00 0.00 0.00", "C2 -0.46 -1.13 1.46", "C3 0.45 -2.36 1.60", "O4 0.59 1.19 -1.20", "H 0.14 -2.97 2.46", "H 0.41 -2.99 0.72", "H 1.49 -2.08 1.76", "H -0.43 -0.52 2.37", "H -1.50 -1.44 1.32", "Si 0.02 1.97 -2.48", "H 2.55 1.59 -1.91", "O -1.38 -2.71 -1.24", "N 0.66 3.57 -2.42", "H 1.38 -1.34 -1.89", "N 0.42 1.14 -3.97", "N -1.69 2.18 -2.54", "H -2.13 -2.10 -1.36", "N 0.64 -1.33 -2.59", "N 3.04 2.21 -2.56", "O 2.82 -2.95 -1.20", "H -1.98 2.93 -1.91", "Si 1.13 -0.43 -3.96", "N 0.66 -4.05 -2.38", "Si -0.38 -2.69 -2.53", "H -2.84 1.22 -1.38", "Si 2.36 3.78 -2.52"]}, "run_times": ["the ground state of a slab in VASP, in PBEsol and then r²SCAN and then HSE06, with its answer to a field (157 atoms): 1,589 s on 16 vCPUs (Intel Xeon).", "a core hole of a slab in VASP, in PBEsol and then r²SCAN and then HSE06, 4 runs (157 atoms): 666 to 1,162 s each on 16 vCPUs (AMD EPYC, Intel Xeon)."]}